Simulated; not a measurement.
{"formula": "Y3Se2", "space_group": "R-3m", "property": "band gap", "method": {"name": "HSE06, without phonons or spin–orbit coupling", "program": "dft", "known_error": "In our tests HSE06 gave no result for about one crystal in 500."}, "caution": "The crystal's structure or ground state is in some doubt; see the notes after the results.", "values": {"band_gap_eV": null}, "structure": {"cell": {"a": 3.922, "c": 29.542}, "sites": [["Y", "3a", 0, 0, 0], ["Y", "6c", 0, 0, 0.214], ["Se", "6c", 0, 0, 0.3918]], "relaxed_in": "r²SCAN+rVV10", "starting_structure": "a calculated one from the Alexandria database"}, "ground_state": {"method": "r²SCAN+rVV10", "program": "dft", "energy_above_hull_meV_per_atom": 0, "band_gap_eV": 0.0, "magnetic_order": "ferromagnetic"}, "notes_on_the_results": {"notes": ["HSE06 gave no result. The electrons did not reach self-consistency.", "The remaining notes are on the crystal's structure and ground state.", "DFT often gives a metal weak moments that the real one lacks, so this one's may not be real."]}, "run_times": {"this_property": ["HSE06 single point with band energies, with its SCF unconverged, 2 runs (5 atoms, 121 k-points, bands at 8 k-points, spin-polarised): 29 to 53 s each on 16 vCPUs (AMD EPYC)."]}}